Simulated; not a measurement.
{"formula": "KLiSnSe2", "space_group": "C2/m", "property": "band gap", "method": {"name": "HSE06, without phonons or spin–orbit coupling, but for the values that name the coupling", "program": "dft", "known_error": "In our tests on 150 semiconductors to which it gave 1 to 4 eV, HSE06 missed the measured gap by 0.3 eV on average, and was up to about 1 eV too narrow in ionic ones."}, "notes": ["HSE06's band edges were sought on its k-mesh, at points where the ground state's bands lie at or near their edges, and where its own levels pointed to a narrower gap. So a place that symmetry doesn't fix is usually taken from those bands, and is only rough.", "The change that spin–orbit coupling makes to the gap is from HSE06 made self-consistent with it.", "Coordinates of k are in the reciprocal axes of the conventional cell."], "caution": "The crystal's structure or ground state is in some doubt; see the notes after the results.", "structure": {"cell": {"a": 15.372, "b": 4.121, "c": 9.262, "beta": 105.33}, "sites": [["K", "4i", 0.1438, 0, 0.2571], ["Li", "4i", 0.2005, 0, 0.9087], ["Sn", "4i", 0.4386, 0, 0.3165], ["Se", "4i", 0.1639, 0, 0.6219], ["Se", "4i", 0.37, 0, 1.0218]], "relaxed_in": "r²SCAN+rVV10", "starting_structure": "a calculated one from the Alexandria database"}, "values": {"band_gap_eV": 1.62, "gap_type": "indirect", "valence_top_at": "near k = (0, 0.13, 0)", "conduction_bottom_at": "zone-boundary point k = (1, 0, 0)", "least_direct_gap_eV": 1.9, "least_direct_gap_at": "zone-boundary point k = (1, 0, 0)", "band_gap_with_spin_orbit_eV": 1.59, "least_direct_gap_with_spin_orbit_eV": 1.85}, "ground_state": {"method": "r²SCAN+rVV10", "program": "dft", "energy_above_hull_meV_per_atom": 48, "band_gap_eV": 1.26, "band_gap_with_spin_orbit_eV": 1.24, "magnetic_order": "none"}, "notes_on_the_results": {"notes": ["The remaining notes are on the crystal's structure and ground state.", "The crystal's relaxation moved far from the starting structure."]}, "run_times": {"this_property": ["HSE06 single point with band energies, 2 runs (10 atoms): 12 s (16 k-points, bands at 1 k-point) and 30 s (60 k-points, bands at 3 k-points) on 16 vCPUs (Intel Xeon).", "HSE06+SOC single point with band energies (10 atoms, 16 k-points, bands at 1 k-point): 59 s on 16 vCPUs (Intel Xeon).", "Together these used 27 vCPU-minutes."]}}